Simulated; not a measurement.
{"material": "amorphous Ti₀.₈Zr₀.₂O₂ on Si₃Ge", "family": "amorphous insulators on silicon, germanium and other cubic channels", "design": {"channel": "Si3Ge", "host": "Ti", "guest": "Zr", "share": 0.2, "nitrogen": 0}, "what": "one periodic stack of amorphous Ti₀.₈Zr₀.₂O₂ and Si₃Ge(001), with two interfaces", "formula": "Ti32Zr8Ge24O96Si64", "method": "A stack is periodic, with two abrupt interfaces on Si₃Ge(001), and has no native oxide, interlayer, hydrogen or fixed charge. The insulator has just enough extra anions to take the electrons of the faces' cut bonds. The channel is an unstrained, ordered cell of eight atoms, and not a random alloy. The insulator was melted and quenched between the faces by the learned potential PET-MAD, with every mass set to 25 u, under restraints that keep the channel whole, its back bonds free of anions, the anions apart and the film unpolarised. Then r²SCAN relaxed it for up to about eight steps at one k-point, with the channel's inner planes held, and lined up the two sides by the potentials at their atoms. The insulator's edges are medians over 6 cells of the glass alone, which PET-MAD quenched and r²SCAN relaxed. They are from PBE0 with 1/ε∞ of exact exchange, in one snapshot of PET-MAD's zero-point and 300 K vibrations. The channel's edges are HSE06's at r²SCAN's lattice, with the valence edge raised as spin–orbit coupling raises r²SCAN's. The code is our DFT code, but for the channel's lattice and spin–orbit shift and the glass's ε∞, which are VASP's.", "check_against_measurements": {"summary": "This method failed its check, against internal photoemission from one group on 12 channels and photoemission from seven groups on silicon. Between channels, a change in the insulator's conduction edge over the channel's valence edge was 0.68 eV off (root mean square), where 0.5 was allowed and predicting no change gives 0.70. A change of insulator was 0.69 eV off for electrons, against 0.64, and 0.87 for holes, against 0.92. Without silica, both were about twice as far off as predicting no change. Against internal photoemission, the conduction edges of insulators other than silica lay 0.5 eV too low on silicon, on average, and 0.5 eV too high on germanium. Barriers for holes were 0.7 eV too high on average, and Al₂O₃'s and HfO₂'s on silicon 0.9 to 2.3 eV too high. Nine of the alloy channels weren't compared, SiGe among them. The channel's gap, which the barrier for electrons subtracts, is unchecked, as are the density, the permittivity and the bonds.", "properties": {}}, "caveats": ["The potential feels no long-range field, and it sets where the ions near the interface end up, and so the interface's dipole. Melting eight pairs again in r²SCAN moved their mean barriers by up to 0.7 eV, and the standard errors leave that out.", "A stack has a gap if r²SCAN gives it over 0.3 eV at its one k-point. The others are averaged in, and the mean is unsound if they are the majority.", "By our own rule, a cell is partly crystallised if its cations' strongest Bragg peak is over half a perfect crystal's. Glassy ones have 0.15 to 0.4 of it, and some lie between.", "The hybrid's gaps of these glasses can miss those of real films by about 2 eV either way. Silica's is 9.9 eV against a measured 8.9 (Afanas'ev and Stesmans, 2000)."], "against_photoemission": "This very pair wasn't compared. In the check's TiO₂ on Si, the barrier for holes is 1.13 eV above one group's measured value. This design may miss by another amount.", "this_stack": {"electron_barrier_ev": 0.064, "hole_barrier_ev": 3.8, "r2scan_gap_at_one_k_point_ev": 0.036}, "mean_of_all_stacks": {"electron_barrier_ev": 0.273, "hole_barrier_ev": 3.592, "percent_with_a_gap": 50.0}, "partly_crystallised": false, "strongest_bragg_peak_of_the_cations": 0.241, "mean_atom_of_the_channel_faces": {"bonds_to_insulator_anions": 2.062, "bonds_to_insulator_cations": 0.0, "bonds_along_the_face": 0.0, "share_with_under_four_bonds": 0.0}, "largest_force_left_ev_angstrom": 0.106, "quench_ps": 14.1, "structure_from_learned_potential": {"lattice_angstrom": [[10.99, 0.0, 0.0], [0.0, 10.99, 0.0], [0.0, 0.0, 32.332]], "sites_fractional": [["Si", 0.9715, 0.9844, 0.4179], ["Si", 0.2811, 0.2717, 0.433], ["Si", 0.9706, 0.4759, 0.4252], ["Si", 0.2645, 0.7752, 0.4272], ["Si", 0.4662, 0.9816, 0.4224], ["Si", 0.7688, 0.2598, 0.4241], ["Si", 0.4838, 0.484, 0.4287], ["Si", 0.7747, 0.7752, 0.4226], ["Ge", 0.1266, 0.369, 0.3885], ["Si", 0.3691, 0.131, 0.3833], ["Ge", 0.1228, 0.8724, 0.3823], ["Si", 0.3753, 0.6278, 0.3868], ["Ge", 0.6199, 0.371, 0.3853], ["Si", 0.8696, 0.1267, 0.3782], ["Ge", 0.6185, 0.873, 0.3838], ["Si", 0.8769, 0.6259, 0.3826], ["Si", 0.0036, 0.2507, 0.3405], ["Ge", 0.2475, 0.0031, 0.3398], ["Si", 0.0002, 0.7466, 0.3395], ["Ge", 0.2488, 0.5005, 0.3429], ["Si", 0.4987, 0.2482, 0.3406], ["Ge", 0.7433, 0.9983, 0.3387], ["Si", 0.4972, 0.7456, 0.3409], ["Ge", 0.747, 0.4999, 0.341], ["Si", 0.1236, 0.1264, 0.2974], ["Si", 0.3764, 0.3736, 0.2974], ["Si", 0.1236, 0.6264, 0.2974], ["Si", 0.3764, 0.8736, 0.2974], ["Si", 0.6236, 0.1264, 0.2974], ["Si", 0.8764, 0.3736, 0.2974], ["Si", 0.6236, 0.6264, 0.2974], ["Si", 0.8764, 0.8736, 0.2974], ["Si", 0.9986, 0.0014, 0.2559], ["Si", 0.2514, 0.2486, 0.2559], ["Si", 0.9986, 0.5014, 0.2559], ["Si", 0.2514, 0.7486, 0.2559], ["Si", 0.4986, 0.0014, 0.2559], ["Si", 0.7514, 0.2486, 0.2559], ["Si", 0.4986, 0.5014, 0.2559], ["Si", 0.7514, 0.7486, 0.2559], ["Ge", 0.1236, 0.3736, 0.2134], ["Si", 0.3764, 0.1264, 0.2134], ["Ge", 0.1236, 0.8736, 0.2134], ["Si", 0.3764, 0.6264, 0.2134], ["Ge", 0.6236, 0.3736, 0.2134], ["Si", 0.8764, 0.1264, 0.2134], ["Ge", 0.6236, 0.8736, 0.2134], ["Si", 0.8764, 0.6264, 0.2134], ["Si", 0.9986, 0.2486, 0.17], ["Ge", 0.2514, 0.0014, 0.17], ["Si", 0.9986, 0.7486, 0.17], ["Ge", 0.2514, 0.5014, 0.17], ["Si", 0.4986, 0.2486, 0.17], ["Ge", 0.7514, 0.0014, 0.17], ["Si", 0.4986, 0.7486, 0.17], ["Ge", 0.7514, 0.5014, 0.17], ["Si", 0.1236, 0.1264, 0.1275], ["Si", 0.3764, 0.3736, 0.1275], ["Si", 0.1236, 0.6264, 0.1275], ["Si", 0.3764, 0.8736, 0.1275], ["Si", 0.6236, 0.1264, 0.1275], ["Si", 0.8764, 0.3736, 0.1275], ["Si", 0.6236, 0.6264, 0.1275], ["Si", 0.8764, 0.8736, 0.1275], ["Si", 0.9993, 0.0023, 0.0844], ["Si", 0.251, 0.2443, 0.0832], ["Si", 0.0039, 0.4891, 0.0865], ["Si", 0.2478, 0.7538, 0.0868], ["Si", 0.5031, 0.997, 0.0854], ["Si", 0.7549, 0.2494, 0.0851], ["Si", 0.5014, 0.4993, 0.0855], ["Si", 0.7551, 0.7436, 0.0852], ["Ge", 0.1037, 0.3483, 0.0397], ["Si", 0.3855, 0.124, 0.0415], ["Ge", 0.1235, 0.8728, 0.0407], ["Si", 0.3756, 0.6301, 0.0476], ["Ge", 0.6259, 0.3741, 0.0414], ["Si", 0.8931, 0.142, 0.0428], ["Ge", 0.6277, 0.8655, 0.0428], ["Si", 0.8855, 0.6152, 0.0455], ["Si", 0.9829, 0.2864, 0.9732], ["Ge", 0.2802, 0.9763, 0.9975], ["Si", 0.0256, 0.7131, 0.0027], ["Ge", 0.2295, 0.5104, 0.0103], ["Si", 0.5359, 0.2209, 0.9993], ["Ge", 0.7514, 0.0157, 0.0051], ["Si", 0.4808, 0.7582, 0.0011], ["Ge", 0.7717, 0.489, 0.9962], ["O", 0.0499, 0.1374, 0.7777], ["Ti", 0.4796, 0.4104, 0.5502], ["O", 0.5412, 0.2893, 0.5175], ["Ti", 0.2359, 0.0681, 0.8927], ["O", 0.9564, 0.3229, 0.65], ["O", 0.4747, 0.7875, 0.5557], ["O", 0.6985, 0.6175, 0.6278], ["Ti", 0.2809, 0.1858, 0.5357], ["Ti", 0.836, 0.4096, 0.7673], ["Ti", 0.578, 0.2454, 0.6387], ["O", 0.7954, 0.4978, 0.5029], ["O", 0.0626, 0.3777, 0.9427], ["O", 0.0117, 0.3737, 0.8573], ["Ti", 0.2146, 0.4817, 0.5805], ["O", 0.5432, 0.0858, 0.6158], ["Ti", 0.5754, 0.6244, 0.9119], ["Ti", 0.115, 0.5136, 0.7333], ["Zr", 0.9615, 0.9481, 0.6589], ["O", 0.8827, 0.8273, 0.8887], ["O", 0.2405, 0.0227, 0.7547], ["O", 0.2545, 0.3904, 0.6353], ["Ti", 0.7707, 0.7118, 0.6693], ["O", 0.9841, 0.1567, 0.9493], ["O", 0.877, 0.0263, 0.524], ["Ti", 0.7633, 0.6751, 0.8217], ["Ti", 0.6012, 0.1386, 0.5006], ["O", 0.5391, 0.678, 0.9643], ["O", 0.7916, 0.3329, 0.7199], ["O", 0.402, 0.0772, 0.5394], ["O", 0.8694, 0.3673, 0.4315], ["Zr", 0.1776, 0.9758, 0.5898], ["O", 0.253, 0.7593, 0.6793], ["O", 0.5176, 0.3438, 0.5985], ["O", 0.6009, 0.7281, 0.6959], ["Ti", 0.0801, 0.4634, 0.896], ["O", 0.3157, 0.3504, 0.5485], ["O", 0.085, 0.9378, 0.8893], ["O", 0.0263, 0.0662, 0.4555], ["O", 0.8729, 0.9123, 0.5992], ["O", 0.2792, 0.454, 0.7286], ["O", 0.9421, 0.1118, 0.6977], ["O", 0.5189, 0.06, 0.461], ["Zr", 0.9662, 0.2137, 0.8317], ["Ti", 0.0962, 0.6991, 0.656], ["O", 0.1271, 0.9796, 0.6935], ["O", 0.8004, 0.9663, 0.9561], ["Zr", 0.3764, 0.3624, 0.9221], ["Ti", 0.6048, 0.6979, 0.5856], ["O", 0.9674, 0.2879, 0.5104], ["Ti", 0.8615, 0.6867, 0.919], ["O", 0.5859, 0.5535, 0.5532], ["O", 0.2452, 0.4771, 0.8859], ["O", 0.2442, 0.024, 0.9474], ["O", 0.3867, 0.8586, 0.9835], ["O", 0.5, 0.2783, 0.9556], ["Ti", 0.1088, 0.7099, 0.5175], ["O", 0.5062, 0.5461, 0.7405], ["O", 0.3089, 0.2139, 0.8969], ["O", 0.0971, 0.343, 0.5811], ["O", 0.8532, 0.3558, 0.978], ["O", 0.6299, 0.0121, 0.538], ["Zr", 0.9257, 0.0098, 0.9151], ["Ti", 0.1199, 0.2458, 0.6237], ["Ti", 0.4993, 0.9646, 0.5727], ["O", 0.1308, 0.6218, 0.9849], ["O", 0.2536, 0.2147, 0.4785], ["O", 0.4473, 0.6979, 0.6304], ["O", 0.0745, 0.54, 0.6819], ["O", 0.1369, 0.0743, 0.5353], ["O", 0.5487, 0.5345, 0.4705], ["O", 0.1276, 0.1369, 0.851], ["O", 0.7242, 0.3402, 0.6412], ["O", 0.0859, 0.8485, 0.6245], ["O", 0.3017, 0.9928, 0.8468], ["O", 0.4891, 0.933, 0.6809], ["Ti", 0.3105, 0.343, 0.6841], ["O", 0.9668, 0.7863, 0.5258], ["O", 0.3793, 0.7611, 0.741], ["Ti", 0.9957, 0.1218, 0.5069], ["O", 0.2475, 0.156, 0.5977], ["O", 0.7363, 0.5352, 0.7885], ["O", 0.0426, 0.0876, 0.6216], ["O", 0.2038, 0.8019, 0.552], ["O", 0.9175, 0.7099, 0.8159], ["Ti", 0.4375, 0.7778, 0.6829], ["O", 0.9395, 0.751, 0.964], ["Zr", 0.8553, 0.4782, 0.6307], ["O", 0.4655, 0.7169, 0.8852], ["Zr", 0.185, 0.8366, 0.7345], ["O", 0.7207, 0.7398, 0.5467], ["O", 0.8855, 0.4707, 0.5745], ["O", 0.3535, 0.5662, 0.5612], ["Zr", 0.0492, 0.7868, 0.8547], ["O", 0.9917, 0.6135, 0.8938], ["O", 0.344, 0.9117, 0.6029], ["Ti", 0.3432, 0.6147, 0.8665], ["O", 0.9174, 0.6614, 0.6418], ["O", 0.8734, 0.8822, 0.4346], ["O", 0.6311, 0.1146, 0.9892], ["O", 0.1966, 0.6262, 0.6124], ["O", 0.7022, 0.1262, 0.668], ["O", 0.8228, 0.2895, 0.8015], ["Ti", 0.8383, 0.8773, 0.5487], ["O", 0.8735, 0.1032, 0.8667], ["Ti", 0.6461, 0.6351, 0.7438], ["Ti", 0.3588, 0.5994, 0.7591], ["O", 0.1769, 0.65, 0.7572], ["O", 0.7815, 0.8869, 0.674], ["O", 0.72, 0.7191, 0.4645], ["O", 0.0005, 0.4332, 0.7625], ["O", 0.192, 0.7291, 0.4681], ["O", 0.6658, 0.7512, 0.7836], ["O", 0.1821, 0.234, 0.6907], ["O", 0.4857, 0.4926, 0.8954], ["O", 0.0105, 0.5246, 0.4707], ["O", 0.3772, 0.5805, 0.8127], ["Ti", 0.3361, 0.7273, 0.5866], ["O", 0.367, 0.8798, 0.4387], ["O", 0.1115, 0.8739, 0.799], ["O", 0.3082, 0.4459, 0.9688], ["O", 0.7153, 0.6585, 0.8772], ["O", 0.7516, 0.5731, 0.9477], ["O", 0.6194, 0.8688, 0.6097], ["Ti", 0.1832, 0.0241, 0.8089], ["O", 0.0249, 0.7891, 0.701], ["O", 0.21, 0.7062, 0.8621], ["O", 0.3782, 0.3836, 0.4407], ["O", 0.1012, 0.5501, 0.5408], ["O", 0.7875, 0.6024, 0.711], ["Ti", 0.6304, 0.9731, 0.6544], ["Ti", 0.6766, 0.6026, 0.5026], ["Ti", 0.1052, 0.116, 0.7239], ["O", 0.7278, 0.1942, 0.4674], ["Ti", 0.8334, 0.2366, 0.6787], ["Ti", 0.9519, 0.4479, 0.5208], ["O", 0.4618, 0.2797, 0.6779]]}, "structure_after_r2scan": {"lattice_angstrom": [[10.99, 0.0, 0.0], [0.0, 10.99, 0.0], [0.0, 0.0, 32.332]], "sites_fractional": [["Si", 0.9715, 0.9869, 0.4179], ["Si", 0.2819, 0.2767, 0.4308], ["Si", 0.9706, 0.4785, 0.4246], ["Si", 0.2646, 0.7827, 0.4265], ["Si", 0.469, 0.9834, 0.4211], ["Si", 0.7712, 0.2636, 0.423], ["Si", 0.4852, 0.4874, 0.4322], ["Si", 0.7761, 0.7802, 0.4213], ["Ge", 0.1258, 0.3717, 0.388], ["Si", 0.3716, 0.1342, 0.3832], ["Ge", 0.1221, 0.8756, 0.3817], ["Si", 0.3779, 0.6315, 0.3891], ["Ge", 0.6195, 0.3756, 0.3867], ["Si", 0.8706, 0.1286, 0.3781], ["Ge", 0.62, 0.8757, 0.3827], ["Si", 0.8784, 0.6296, 0.3827], ["Si", 0.0042, 0.2513, 0.3399], ["Ge", 0.2496, 0.0054, 0.3395], ["Si", 0.0011, 0.7479, 0.3389], ["Ge", 0.2527, 0.503, 0.3431], ["Si", 0.5004, 0.251, 0.3404], ["Ge", 0.7457, 0.0004, 0.338], ["Si", 0.4976, 0.7461, 0.3408], ["Ge", 0.7485, 0.5019, 0.341], ["Si", 0.1236, 0.1264, 0.2974], ["Si", 0.3764, 0.3736, 0.2974], ["Si", 0.1236, 0.6264, 0.2974], ["Si", 0.3764, 0.8736, 0.2974], ["Si", 0.6236, 0.1264, 0.2974], ["Si", 0.8764, 0.3736, 0.2974], ["Si", 0.6236, 0.6264, 0.2974], ["Si", 0.8764, 0.8736, 0.2974], ["Si", 0.9986, 0.0014, 0.2559], ["Si", 0.2514, 0.2486, 0.2559], ["Si", 0.9986, 0.5014, 0.2559], ["Si", 0.2514, 0.7486, 0.2559], ["Si", 0.4986, 0.0014, 0.2559], ["Si", 0.7514, 0.2486, 0.2559], ["Si", 0.4986, 0.5014, 0.2559], ["Si", 0.7514, 0.7486, 0.2559], ["Ge", 0.1236, 0.3736, 0.2134], ["Si", 0.3764, 0.1264, 0.2134], ["Ge", 0.1236, 0.8736, 0.2134], ["Si", 0.3764, 0.6264, 0.2134], ["Ge", 0.6236, 0.3736, 0.2134], ["Si", 0.8764, 0.1264, 0.2134], ["Ge", 0.6236, 0.8736, 0.2134], ["Si", 0.8764, 0.6264, 0.2134], ["Si", 0.9986, 0.2486, 0.17], ["Ge", 0.2514, 0.0014, 0.17], ["Si", 0.9986, 0.7486, 0.17], ["Ge", 0.2514, 0.5014, 0.17], ["Si", 0.4986, 0.2486, 0.17], ["Ge", 0.7514, 0.0014, 0.17], ["Si", 0.4986, 0.7486, 0.17], ["Ge", 0.7514, 0.5014, 0.17], ["Si", 0.1236, 0.1264, 0.1275], ["Si", 0.3764, 0.3736, 0.1275], ["Si", 0.1236, 0.6264, 0.1275], ["Si", 0.3764, 0.8736, 0.1275], ["Si", 0.6236, 0.1264, 0.1275], ["Si", 0.8764, 0.3736, 0.1275], ["Si", 0.6236, 0.6264, 0.1275], ["Si", 0.8764, 0.8736, 0.1275], ["Si", 0.0, 0.0026, 0.0851], ["Si", 0.2497, 0.2441, 0.0832], ["Si", 0.0034, 0.4891, 0.0859], ["Si", 0.2474, 0.7553, 0.0866], ["Si", 0.505, 0.9947, 0.0859], ["Si", 0.7524, 0.2536, 0.0853], ["Si", 0.5012, 0.5005, 0.0857], ["Si", 0.7535, 0.7458, 0.0857], ["Ge", 0.1091, 0.3535, 0.038], ["Si", 0.3846, 0.121, 0.0436], ["Ge", 0.1252, 0.8788, 0.0399], ["Si", 0.378, 0.6334, 0.0479], ["Ge", 0.6249, 0.3795, 0.04], ["Si", 0.8914, 0.1423, 0.0453], ["Ge", 0.63, 0.8676, 0.0415], ["Si", 0.8847, 0.62, 0.0464], ["Si", 0.9962, 0.3048, 0.973], ["Ge", 0.2852, 0.9793, 0.997], ["Si", 0.0252, 0.7182, 0.0046], ["Ge", 0.2343, 0.5185, 0.0099], ["Si", 0.5302, 0.2189, 0.0026], ["Ge", 0.7518, 0.0233, 0.0061], ["Si", 0.4818, 0.7594, 0.0014], ["Ge", 0.777, 0.4953, 0.9968], ["O", 0.0613, 0.1631, 0.775], ["Ti", 0.4919, 0.4265, 0.5375], ["O", 0.5416, 0.2911, 0.5113], ["Ti", 0.2376, 0.0826, 0.8927], ["O", 0.9732, 0.343, 0.6454], ["O", 0.4843, 0.8094, 0.5541], ["O", 0.707, 0.6383, 0.6275], ["Ti", 0.3003, 0.205, 0.533], ["Ti", 0.8495, 0.4313, 0.7646], ["Ti", 0.5936, 0.2775, 0.6312], ["O", 0.804, 0.5124, 0.5065], ["O", 0.0669, 0.397, 0.9398], ["O", 0.0232, 0.3939, 0.8545], ["Ti", 0.2228, 0.5089, 0.576], ["O", 0.5616, 0.1097, 0.6115], ["Ti", 0.5892, 0.6179, 0.914], ["Ti", 0.1173, 0.5384, 0.7266], ["Zr", 0.9667, 0.9769, 0.6563], ["O", 0.887, 0.8454, 0.8903], ["O", 0.2472, 0.0408, 0.7524], ["O", 0.2572, 0.4144, 0.6301], ["Ti", 0.7713, 0.7444, 0.6672], ["O", 0.9967, 0.1722, 0.9506], ["O", 0.8956, 0.0557, 0.5248], ["Ti", 0.7642, 0.6906, 0.8211], ["Ti", 0.6093, 0.1365, 0.4988], ["O", 0.5423, 0.6785, 0.9646], ["O", 0.8089, 0.3692, 0.7147], ["O", 0.4235, 0.092, 0.5377], ["O", 0.868, 0.3726, 0.4327], ["Zr", 0.19, 0.0023, 0.5882], ["O", 0.2571, 0.7887, 0.6752], ["O", 0.5373, 0.3606, 0.5884], ["O", 0.6038, 0.7544, 0.695], ["Ti", 0.09, 0.4827, 0.8939], ["O", 0.3291, 0.3743, 0.5427], ["O", 0.0867, 0.9596, 0.8902], ["O", 0.0342, 0.0699, 0.454], ["O", 0.8691, 0.9479, 0.5981], ["O", 0.2838, 0.484, 0.7203], ["O", 0.953, 0.1397, 0.6949], ["O", 0.5277, 0.0538, 0.4607], ["Zr", 0.9732, 0.2328, 0.8303], ["Ti", 0.0984, 0.7291, 0.6511], ["O", 0.1354, 0.0057, 0.6902], ["O", 0.8067, 0.9809, 0.9567], ["Zr", 0.3847, 0.3718, 0.9229], ["Ti", 0.6132, 0.7144, 0.5852], ["O", 0.9778, 0.3037, 0.5089], ["Ti", 0.867, 0.7003, 0.9193], ["O", 0.5909, 0.5725, 0.5541], ["O", 0.2584, 0.4962, 0.8836], ["O", 0.2557, 0.032, 0.9462], ["O", 0.388, 0.859, 0.9828], ["O", 0.4721, 0.2649, 0.9601], ["Ti", 0.1094, 0.7418, 0.5182], ["O", 0.5143, 0.5672, 0.7396], ["O", 0.299, 0.2335, 0.896], ["O", 0.1087, 0.3655, 0.5738], ["O", 0.8625, 0.3656, 0.9786], ["O", 0.6554, 0.0133, 0.5367], ["Zr", 0.9277, 0.0314, 0.9159], ["Ti", 0.1282, 0.2741, 0.6182], ["Ti", 0.5095, 0.9804, 0.5721], ["O", 0.1292, 0.627, 0.9866], ["O", 0.2544, 0.2218, 0.4772], ["O", 0.452, 0.7184, 0.6286], ["O", 0.0591, 0.5637, 0.6761], ["O", 0.1553, 0.0925, 0.5336], ["O", 0.5406, 0.525, 0.4789], ["O", 0.1297, 0.1503, 0.8487], ["O", 0.741, 0.3698, 0.6371], ["O", 0.0885, 0.8762, 0.6209], ["O", 0.3063, 0.0109, 0.846], ["O", 0.4973, 0.9618, 0.6791], ["Ti", 0.3219, 0.3674, 0.6781], ["O", 0.9665, 0.8162, 0.5268], ["O", 0.3823, 0.7826, 0.737], ["Ti", 0.0155, 0.1406, 0.5039], ["O", 0.2621, 0.1825, 0.594], ["O", 0.7478, 0.5547, 0.7858], ["O", 0.0559, 0.1134, 0.6184], ["O", 0.2126, 0.8304, 0.5514], ["O", 0.9152, 0.7371, 0.8153], ["Ti", 0.4416, 0.8067, 0.6791], ["O", 0.9418, 0.7585, 0.965], ["Zr", 0.8755, 0.512, 0.6321], ["O", 0.4696, 0.6999, 0.884], ["Zr", 0.1893, 0.8617, 0.7306], ["O", 0.728, 0.7553, 0.5455], ["O", 0.9105, 0.5033, 0.5767], ["O", 0.3559, 0.596, 0.5569], ["Zr", 0.0467, 0.8115, 0.8542], ["O", 0.9981, 0.6304, 0.8927], ["O", 0.3574, 0.9362, 0.6025], ["Ti", 0.3351, 0.6355, 0.8617], ["O", 0.9204, 0.7044, 0.6387], ["O", 0.8724, 0.8872, 0.4366], ["O", 0.6334, 0.1229, 0.9896], ["O", 0.1996, 0.6486, 0.6104], ["O", 0.7147, 0.1561, 0.6648], ["O", 0.8345, 0.3074, 0.7969], ["Ti", 0.8327, 0.913, 0.5477], ["O", 0.8792, 0.1296, 0.8673], ["Ti", 0.6517, 0.6596, 0.7417], ["Ti", 0.3626, 0.6208, 0.7536], ["O", 0.1761, 0.6733, 0.7511], ["O", 0.7885, 0.9178, 0.6738], ["O", 0.7133, 0.7199, 0.4619], ["O", 0.0147, 0.4567, 0.7599], ["O", 0.1884, 0.7472, 0.4684], ["O", 0.6625, 0.7666, 0.7843], ["O", 0.1997, 0.2556, 0.6882], ["O", 0.5327, 0.4706, 0.9036], ["O", 0.015, 0.5272, 0.4697], ["O", 0.3659, 0.5978, 0.8074], ["Ti", 0.3451, 0.7507, 0.5833], ["O", 0.3681, 0.8855, 0.4386], ["O", 0.1128, 0.8983, 0.7989], ["O", 0.3121, 0.468, 0.9656], ["O", 0.7229, 0.6685, 0.8767], ["O", 0.7594, 0.5817, 0.9475], ["O", 0.6276, 0.8851, 0.6108], ["Ti", 0.1916, 0.044, 0.8071], ["O", 0.0314, 0.8173, 0.698], ["O", 0.2091, 0.7341, 0.8612], ["O", 0.3762, 0.3889, 0.4411], ["O", 0.1084, 0.5788, 0.5379], ["O", 0.7964, 0.6387, 0.7095], ["Ti", 0.6379, 0.003, 0.6521], ["Ti", 0.6858, 0.6169, 0.5048], ["Ti", 0.1153, 0.1415, 0.7212], ["O", 0.733, 0.1953, 0.4666], ["Ti", 0.8439, 0.2648, 0.6742], ["Ti", 0.9659, 0.4637, 0.5211], ["O", 0.475, 0.314, 0.6705]]}, "definitions": "The barrier for holes is the channel's valence edge less the insulator's, and that for electrons is the insulator's conduction edge less the channel's. By our own rule, the glass's valence edge passes over one filled level for every 20 anions, which in oxides usually puts it 0.2 to 0.7 eV under the highest, and with nitrogen can put it further. Its conduction edge passes over up to as many empty levels that are spread over fewer than ten atoms.", "run_times": ["r²SCAN and HSE06 on the channel's crystal in our DFT code (8 atoms): 120 s on 16 vCPUs (Intel Xeon).", "melt, quench and vibrations of the glass with PET-MAD, 6 runs (105 atoms): 916 to 2,461 s each on 4 vCPUs (AMD EPYC, Intel Xeon).", "r²SCAN relaxation of the glass in our DFT code, 6 runs (105 atoms): 199 to 940 s each on 16 vCPUs (AMD EPYC, Intel Xeon).", "levels of the glass in our DFT code, once with HSE06 and twice with dielectric-dependent PBE0, 6 runs (105 atoms): 274 to 733 s each on 16 vCPUs (AMD EPYC, Intel Xeon).", "melt and quench of the insulator on the channel with PET-MAD, 10 runs (224 atoms): 690 to 1,051 s each on 16 vCPUs (AMD EPYC, Intel Xeon).", "r²SCAN relaxation of the stack in our DFT code, 10 runs (224 atoms): 220 to 467 s each on 16 vCPUs (AMD EPYC, Intel Xeon)."]}